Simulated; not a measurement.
{"formula": "Gd2Sc2Ge2O", "space_group": "I4/mmm", "property": "electric field gradients and quadrupole couplings", "method": {"name": "r²SCAN", "program": "dft", "known_error": "In our tests on 74 crystals, none a known magnet or with a U, 83 quadrupole couplings lay typically 10% from the measured ones, but small ones can be far off, and in four salts with nearly degenerate d orbitals Fe's Mössbauer splittings were mostly 1.6 to 3 times too large."}, "notes": ["The gradients are for atoms at rest. Vzz is the tensor's principal value of largest size. A coupling is the size of eQVzz/h, for the isotope's tabulated quadrupole moment Q (Stone, IAEA, INDC(NDS)-0833, 2021).", "Spin–orbit coupling is left out, which can move the gradients at and beside Gd. In our tests it moved some heavy elements' by next to nothing, and Bi's in Bi₂Se₃ by over half.", "The gradient at Gd is less sure than the known error says: in our tests on three metals, Gd's was 0.4 to 1.6 times the measured one.", "The gradients are those of the magnetic state, whose order, uneven filling of the orbitals or slight distortion can give a site a gradient or an asymmetry that the structure's symmetry forbids. Where it makes a site's atoms differ, the largest is given. An NQR line leaves out the hyperfine field of that order, which would split it.", "The remaining notes are on the crystal's structure and ground state.", "r²SCAN can choose the wrong magnetic order in a metal."], "caution": "Some of these results are doubtful; see the notes after them.", "structure": {"cell": {"a": 4.235, "c": 15.725}, "sites": [["Gd", "4e", 0, 0, 0.1753], ["Sc", "4c", 0, 0.5, 0], ["Ge", "4e", 0, 0, 0.3727], ["O", "2a", 0, 0, 0]], "relaxed_in": "r²SCAN", "starting_structure": "a guess, made by putting other elements into another crystal's structure, and relaxing or resizing it with learned potentials"}, "values": {"sites": {"Gd": {"Vzz_1e21_V_per_m2": 2.39, "asymmetry": 0.0, "isotope": "155Gd", "quadrupole_coupling_size_MHz": 73.3, "highest_NQR_line_MHz": 36.7}, "Sc": {"Vzz_1e21_V_per_m2": -3.72, "asymmetry": 0.13, "Vzz_axis": "at right angles to c (towards a neighbouring O)", "isotope": "45Sc", "quadrupole_coupling_size_MHz": 19.8, "highest_NQR_line_MHz": 4.24}, "Ge": {"Vzz_1e21_V_per_m2": -0.51, "asymmetry": 0.0, "isotope": "73Ge", "quadrupole_coupling_size_MHz": 2.41, "highest_NQR_line_MHz": 0.402}, "O": {"Vzz_1e21_V_per_m2": 2.75, "asymmetry": 0.0, "isotope": "17O", "quadrupole_coupling_size_MHz": 1.7, "highest_NQR_line_MHz": 0.51}}}, "ground_state": {"method": "r²SCAN", "program": "dft", "energy_above_hull_meV_per_atom": 0, "magnetic_order": "ferromagnetic"}, "notes_on_the_results": {"notes": ["Among the atoms of Sc, Vzz lies along 2 different directions.", "At Gd, Ge and O, a coarser mesh of k-points may change the gradient by up to a quarter, or by 0.04 × 10²¹ V/m² where it is small."]}, "run_times": {"this_property": ["r²SCAN single point with electric field gradients, 2 runs (7 atoms, spin-polarised): 45 s (1,600 k-points) and 93 s (3,087 k-points) on 16 vCPUs (Intel Xeon)."]}}